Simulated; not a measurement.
{"formula": "Sc2Co17", "space_group": "R-3m", "property": "relaxed structure and formation energy", "method": {"name": "r²SCAN", "program": "dft", "known_error": "On magnetic metals in our tests, it missed measured formation enthalpies by 0.08 eV per atom and volumes by 2% on average. Its competing phases and elements may have used any of our builds. Put on one zero, their energies agreed within 0.13 meV per atom in nine of ten, but about one magnetic run in fifty ended in another state."}, "notes": ["A learned potential took the relaxation's first steps, and DFT finished it. No distortion of lower symmetry was looked for, except any that an order of spins or orbitals brings, so the crystal may be unstable against one.", "The hull is built from a list of measured and predicted phases of these elements, in the same method. Most of those were relaxed by a learned potential and then loosely by DFT, which in a few left the potential's cell as it was.", "In our tests the cohesive energies of 22 transition metals missed by 0.4 eV per atom on average, and a compound carries its elements' errors in proportion.", "The states at the Fermi level are averaged over about 0.1 eV.", "A label such as Co1 counts that element's sites, in the structure's order.", "The formation energy is relative to hcp Sc (ferromagnetic in r²SCAN, unlike the real metal; the moments lower that metal by about 40 meV per Sc atom) and ferromagnetic fcc Co (lower in r²SCAN than its usual form).", "r²SCAN puts the magnetic metals Cr, Fe and Co too low in energy beside many of their compounds, so one that has been made can seem unstable, most of all where that element is among its competing phases. In our tests, the formation energies of CoSb, Co₂P, Zr₂Co, HfCo₂, FeGe, FeSi and Cr₃Si lay about 0.1 to 0.2 eV per atom above measured ones, but those of Pt's alloys with Cr or Fe (CrPt₃, FePt, FePt₃ and Fe₃Pt) lay about as far below.", "r²SCAN can give a metal moments that are too large, or that the real one lacks, and can choose the wrong order."], "caution": "Some of these results are doubtful; see the notes after them.", "structure": {"cell": {"a": 8.118, "c": 12.052}, "sites": [["Sc", "6c", 0, 0, 0.343], ["Co", "6c", 0, 0, 0.0944], ["Co", "9d", 0.5, 0, 0.5], ["Co", "18f", 0.3003, 0, 0], ["Co", "18h", 0.1663, 0.8337, 0.4881]], "relaxed_in": "r²SCAN", "before_relaxation": {"source": "a guess, made by putting other elements into another crystal's structure, and relaxing or resizing it with learned potentials", "space_group": "R-3m", "cell": {"a": 8.156, "c": 11.981}, "sites": [["Sc", "6c", 0, 0, 0.3439], ["Co", "6c", 0, 0, 0.095], ["Co", "9d", 0.5, 0, 0.5], ["Co", "18f", 0.2992, 0, 0], ["Co", "18h", 0.1662, 0.8338, 0.4881]]}}, "values": {"formation_energy_eV_per_atom": -0.072, "energy_above_hull_meV_per_atom": 14, "cohesive_energy_eV_per_atom": 4.73, "band_gap_eV": 0.0, "states_at_fermi_level_per_eV_per_atom": 0.84, "unenhanced_sommerfeld_coefficient_mJ_per_K2_per_mol_of_atoms": 1.98, "density_g_per_cm3": 7.91, "volume_Å3_per_atom": 12.07, "magnetic_order": "ferromagnetic", "kind_of_order_is_decided_in_this_method": true, "net_moment_μB_per_formula_unit": 28.52, "dimensions_of_bonding": 3, "is_polar": false, "nearest_neighbours_Å": {"Co–Co": 2.27, "Sc–Co": 2.85}, "neighbours": {"Sc": "19 Co at 2.85 to 3.16 Å", "Co1": "13 Co at 2.27 to 2.69 Å and 1 Sc at 3.00 Å", "Co2": "10 Co (4 at 2.35, 4 at 2.36 and 2 at 2.50 Å) and 2 Sc at 3.16 Å [icosahedron]", "Co3": "10 Co at 2.36 to 2.69 Å and 2 Sc at 2.85 Å", "Co4": "9 Co at 2.35 to 2.56 Å and 3 Sc (1 at 2.92, 1 at 3.07 and 1 at 3.10 Å) [distorted icosahedron]"}, "shortest_distances_of_other_pairs_Å": {"Sc–Sc": 3.79}, "lowest_mixture_of_other_formulas": [{"formula": "Co", "share_of_atoms": 0.684}, {"formula": "ScCo2", "space_group": "Fd-3m", "share_of_atoms": 0.316, "formation_energy_eV_per_atom": -0.275, "structure_is_from": "the Materials Project"}], "energy_above_that_mixture_meV_per_atom": 14}, "notes_on_the_results": {"notes": ["Another structure of this formula, one built by analogy with a form of Lu₂Co₁₇, in space group P6_3/mmc, lies 1 meV per atom below the crystal, which counts as a tie, and has nearly the same volume.", "The relaxed crystal is itself among the listed phases, one built by analogy with a form of Y₂Co₁₇."]}, "run_times": {"relaxation_and_ground_state": ["The learned potential PET-OMat, first guess at the structure, which DFT may not use (19 atoms): 7 s on 4 vCPUs (Intel Xeon).", "r²SCAN single point (19 atoms, 50 k-points, spin-polarised): 1.7 min on 4 vCPUs (Intel Xeon).", "r²SCAN single point (19 atoms, 200 k-points, spin-polarised, light settings): 71 s on 16 vCPUs (Intel Xeon).", "r²SCAN relaxation, 3 runs (19 atoms, 175 k-points, spin-polarised): from 45 s (6 steps) to 76 s (2 steps) on 16 vCPUs (Intel Xeon), summing to 3.1 min.", "r²SCAN single point (19 atoms, 200 k-points, light settings): 29 s on 4 vCPUs (Intel Xeon).", "r²SCAN single point, 16 runs (spin-polarised): from 12 s to 3.0 min (both of those: 19 atoms, 200 k-points, light settings) on 16 vCPUs, summing to 12 min.", "r²SCAN single point with band energies (19 atoms, 400 k-points, bands at 110 k-points, spin-polarised): 35 s on 16 vCPUs (AMD EPYC).", "Together these used 4.8 vCPU-hours."]}}